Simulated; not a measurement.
{"formula": "BaSe", "space_group": "Fm-3m", "property": "the elastic constants, and the bulk, shear and Young's moduli, in HSE06+D3", "method": {"name": "small strains in HSE06, starting from the crystal as relaxed in HSE06+D3", "program": "dft", "run_in": "HSE06+D3", "as_run": ["The DFT code strained the relaxed crystal in HSE06+D3. Its stresses are corrected for a coarse k-mesh by runs of r²SCAN+rVV10."], "in_general": "The crystal is relaxed in HSE06, with D3 dispersion if its ground state is in HSE06+D3 or has layers, chains or molecules, and strained slightly along each independent direction, in its magnetic order. Each cell's atoms are relaxed on a coarse k-mesh, and r²SCAN's change of stress on a fine one corrects for that, except in magnetic, correlated or nearly gapless insulators. The moduli are Hill's means at 0 K. The DFT code relaxes the crystal and each strained cell's atoms, and gives the stresses. Our own scripts combine them and fit the constants."}, "notes": ["The DFT code strained the relaxed crystal in HSE06+D3. Its stresses are corrected for a coarse k-mesh by runs of r²SCAN+rVV10."], "structure": {"cell": {"a": 6.524}, "sites": [["Ba", "4a", 0, 0, 0], ["Se", "4b", 0.5, 0.5, 0.5]], "relaxed_in": "HSE06+D3", "starting_structure": "a measured one from the Crystallography Open Database"}, "values": {"bulk_modulus_in_HSE06+D3_in_GPa": 43, "shear_modulus_in_HSE06+D3_in_GPa": 24, "Young's_modulus_in_HSE06+D3_in_GPa": 62}, "notes_on_the_results": {"notes": ["Elastic constants in GPa (atoms relaxed under strains of about 1%): C₁₁ = 104, C₁₂ = 12.2, C₄₄ = 15.6.", "A polycrystal, by Hill's mean: bulk modulus 42.8 GPa, shear modulus 24.4 GPa, Young's modulus 61.6 GPa, Poisson's ratio 0.26.", "Held at the hybrid's lattice and not its own, and with its atoms relaxed, r²SCAN+rVV10 gives a bulk modulus of 48.2 GPa and a shear modulus of 25.0 GPa."]}, "run_times": {"this_calculation": ["r²SCAN+rVV10 relaxation in a fixed cell for the elastic constants, 3 runs (2 atoms, 7×7×7 k-mesh, 1 step): 4 to 6 s each on 4 vCPUs (Intel Xeon), summing to 16 s.", "HSE06+D3 relaxation in a fixed cell for the elastic constants, 2 runs (2 atoms, 4×4×4 k-mesh, 1 step): 5 s each on 16 vCPUs (Intel Xeon).", "r²SCAN+rVV10 single point for the elastic constants, 4 runs (2 atoms): from 2 s (4×4×4 k-mesh) to 3 s (7×7×7 k-mesh) on 4 vCPUs (Intel Xeon), summing to 10 s.", "Together these used 4.4 vCPU-minutes."]}}